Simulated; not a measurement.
{"formula": "Ra3Hf2O7", "space_group": "I4/mmm", "property": "relaxed structure and formation energy", "method": {"name": "r²SCAN", "program": "dft", "known_error": "On oxides and halides in our tests, it missed measured formation enthalpies by 0.07 eV per atom and volumes by 1% on average."}, "notes": ["A learned potential took the relaxation's first steps, and DFT finished it. No distortion of lower symmetry was looked for, except any that an order of spins or orbitals brings, so the crystal may be unstable against one.", "The values with spin–orbit coupling rest on a further run, with no atom moved. All the others leave it out.", "The hull is built from a list of measured and predicted phases of these elements, in the same method. Most of those were relaxed by a learned potential and then loosely by DFT, which in a few left the potential's cell as it was.", "In our tests the cohesive energies of 22 transition metals missed by 0.4 eV per atom on average, and a compound carries its elements' errors in proportion.", "A label such as Ra1 counts that element's sites, in the structure's order.", "The formation energy is relative to bcc Ra, hcp Hf and O₂ molecules.", "Our list of phases has no other structure of this formula, so none was compared.", "Nearly all the compounds of Ra from which the hull is built are copies of like elements' compounds, so a missing competing phase is likelier than usual.", "Radium has no stable isotope, so this crystal is radioactive.", "The gap in r²SCAN is typically 20 to 30% too narrow, by our tests."], "structure": {"cell": {"a": 4.215, "c": 22.389}, "sites": [["Ra", "2a", 0, 0, 0], ["Ra", "4e", 0, 0, 0.1856], ["Hf", "4e", 0, 0, 0.4046], ["O", "2b", 0, 0, 0.5], ["O", "4e", 0, 0, 0.312], ["O", "8g", 0, 0.5, 0.095]], "relaxed_in": "r²SCAN", "before_relaxation": {"source": "a guess, made by putting other elements into another crystal's structure, with its cell estimated from like compounds, by learned potentials and a fit to DFT's volumes", "space_group": "I4/mmm", "cell": {"a": 4.237, "c": 22.271}, "sites": [["Ra", "2a", 0, 0, 0], ["Ra", "4e", 0, 0, 0.1864], ["Hf", "4e", 0, 0, 0.4042], ["O", "2b", 0, 0, 0.5], ["O", "4e", 0, 0, 0.3123], ["O", "8g", 0, 0.5, 0.0949]]}}, "values": {"formation_energy_eV_per_atom": -3.417, "energy_above_hull_meV_per_atom": 0, "cohesive_energy_eV_per_atom": 6.5, "band_gap_eV": 4.14, "gap_is_direct": false, "least_direct_gap_eV": 4.23, "density_g_per_cm3": 9.58, "volume_Å3_per_atom": 16.57, "magnetic_order": "none", "formation_energy_with_spin_orbit_eV_per_atom": -3.414, "band_gap_with_spin_orbit_eV": 4.07, "least_direct_gap_with_spin_orbit_eV": 4.07, "dimensions_of_bonding": 3, "is_polar": false, "nearest_neighbours_Å": {"Hf–O": 2.07, "Ra–O": 2.83}, "neighbours": {"Ra1": "12 O (4 at 2.98 and 8 at 2.99 Å) [RaO₁₂ cuboctahedron]", "Ra2": "9 O (1 at 2.83, 4 at 2.93 and 4 at 2.98 Å)", "Hf": "6 O (1 at 2.07, 4 at 2.11 and 1 at 2.14 Å) [HfO₆ octahedron]", "O1": "2 Hf at 2.14 Å (180° apart) and 4 Ra at 2.98 Å", "O2": "1 Hf at 2.07 Å and 5 Ra (1 at 2.83 and 4 at 2.98 Å)", "O3": "2 Hf at 2.11 Å (180° apart) and 4 Ra (2 at 2.93 and 2 at 2.99 Å)"}, "shortest_distances_of_other_pairs_Å": {"Ra–Hf": 3.6}, "lowest_mixture_of_other_formulas": [{"formula": "Ra4Hf3O10", "space_group": "I4/mmm", "share_of_atoms": 0.708, "formation_energy_eV_per_atom": -3.462, "structure_is_by_analogy": true}, {"formula": "Ra2HfO4", "space_group": "I4/mmm", "share_of_atoms": 0.292, "formation_energy_eV_per_atom": -3.304, "structure_is_by_analogy": true}], "energy_above_that_mixture_meV_per_atom": -1}, "notes_on_the_results": {"notes": ["Through its 12 O, Ra1 shares faces with 6 Ra and 8 Hf, and corners with 12 Ra. Through its 9 O, Ra2 shares faces with 5 Ra and 4 Hf, edges with 4 Ra, and corners with 8 Ra and 1 Hf. Through its 6 O, Hf shares faces with 8 Ra, and corners with 1 Ra and 5 Hf (Hf–O–Hf 180°).", "The relaxed crystal is itself among the listed phases, one built by analogy with a form of Ba₃Hf₂O₇.", "No moments survive from a start with parallel spins.", "The band gap is indirect, from a point near k = (0.19, 0, 0) to Γ. At their nearest, the two edges' k-points lie 0.28 Å⁻¹ apart. The least direct gap lies at the zone-boundary point k = (0, 0, 1). Here k is in the reciprocal axes of the conventional cell."]}, "run_times": {"relaxation_and_ground_state": ["The learned potential PET-MAD, first guess at the structure, which DFT may not use (12 atoms): 24 s on 4 vCPUs (Intel Xeon).", "r²SCAN single point, 3 runs (12 atoms): from 7 s (49 k-points) to 25 s (49 k-points, spin-polarised) on 4 vCPUs (AMD EPYC), summing to 46 s.", "r²SCAN relaxation (12 atoms, 49 k-points, 9 steps): 43 s on 4 vCPUs (AMD EPYC).", "r²SCAN single point with band energies, 3 runs (12 atoms, 49 k-points): from 8 s (bands at 10 k-points) to 16 s (bands at 47 k-points) on 4 vCPUs (AMD EPYC), summing to 34 s.", "r²SCAN+SOC single point with band energies (12 atoms, 49 k-points, bands at 8 k-points): 17 s on 16 vCPUs (AMD EPYC).", "Together these used 14 vCPU-minutes."]}}